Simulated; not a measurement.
{"formula": "Cs2CrCl4", "space_group": "I4/mmm", "property": "optical response and colour of a metal", "method": {"name": "r²SCAN+U+rVV10 (U = 1 eV on Cr)", "program": "dft", "known_error": "In our tests on 21 metals, its reflectance near 633 nm missed the measured one by 4 percentage points in the median, but by 19 to 28 in copper, TiN and AuAl₂, and in an earlier test by 38 in VN."}, "notes": ["The spectrum is that of independent particles, without local fields or spin–orbit coupling. The free electrons' damping isn't calculated, but taken as 0.1 eV. The transitions between bands are smeared by 0.1 eV, and their lifetimes, which would smooth peaks and dips, are left out.", "A reflectance is a flat surface's at normal incidence, and the colour is that of its mirror reflection in daylight. They and ε are means over polarisations. The film is free-standing and has that mean ε, and the sunlight is AM1.5G. The sphere is far smaller than the wavelength, and a value for a range is a mean over photon energy. The dip is the lowest clear local minimum from 390 to 750 nm, and its place is only rough.", "These are the figures of the magnetic order that is given, and can change much with that order. The plasma energy and colour can be far off if the moments are false.", "The lowest plasmon is taken as the first energy at which ε₁ rises through zero with an ε₂ under 2, or under 5 if that zero is sharp. The strongest peak of energy loss can lie far higher.", "The remaining notes are on the crystal's structure and ground state.", "A real form can lie above another if it is made at high pressure or temperature. DFT can also misrank two forms, as r²SCAN puts rutile above anatase, and hcp Co above bcc.", "r²SCAN+U+rVV10 can choose the wrong magnetic order, or give one to a crystal that really has none."], "caution": "The crystal's structure or ground state is in some doubt; see the notes after the results.", "values": {"unscreened_plasma_energy_of_free_electrons_eV": 1.3, "least_unscreened_plasma_energy_over_polarisations_eV": 0.1, "polarisation_of_plasmon_and_onset": "across c", "lowest_plasmon_eV": 0.68, "interband_onset_eV": 0.69, "width_of_clear_window_above_plasmon_eV": 0.01, "reflectance_percent": {"450 nm": 7, "550 nm": 5, "633 nm": 4, "650 nm": 4}, "permittivity_at_633_nm": {"ε1": 2.2, "ε2": 0.07}, "dip_in_reflectance": {"wavelength_nm": 690, "reflectance_percent": 3}, "interband_ε2": {"0.5 eV": 0.01, "0.75 eV": 1.0, "1 eV": 1.3, "1.25 eV": 1.5, "1.5 eV": 0.95, "2 eV": 0.03, "3 eV": 0.04, "5 eV": 0.48}, "colour_CIELAB": {"L*": 27, "a*": -3, "b*": -6, "C*": 7}, "sunlight_absorbed_by_an_opaque_piece_percent": 91, "daylight_through_a_10_nm_film_percent": 99, "width_of_hyperbolic_range_eV": 0.31, "absorption_of_a_small_sphere_in_water_um2_per_um3": {"400 to 700 nm": 0.44, "700 to 1350 nm": 6.4}, "mean_interband_ε2_from_800_to_2500_nm": 1.1}, "structure": {"cell": {"a": 5.114, "c": 16.462}, "sites": [["Cs", "4e", 0, 0, 0.3576], ["Cr", "2a", 0, 0, 0], ["Cl", "4c", 0, 0.5, 0], ["Cl", "4e", 0, 0, 0.1474]], "relaxed_in": "r²SCAN+U+rVV10 (U = 1 eV on Cr)", "starting_structure": "a calculated one from the Materials Project"}, "ground_state": {"method": "r²SCAN+U+rVV10", "program": "dft", "energy_above_hull_meV_per_atom": 15, "magnetic_order": "ferromagnetic", "kind_of_order_is_decided_in_this_method": false}, "notes_on_the_results": {"notes": ["The free electrons' plasma energy is 1.30 eV (1.6 across c and 0.1 along c). The plasmon is given for light polarised across c, where the crystal conducts best. With the transitions between bands, the lowest plasmon lies at 0.68 eV, where that polarisation's ε₁ rises through zero and ε₂, with the free electrons' part, is 1.7. By axis, the lowest plasmons are: 0.68 eV across c and none under 8 eV along c.", "Up to 8 eV, the mean ε₂ of the transitions between bands has local peaks of 1.5 at 1.2 eV, 0.35 at 4.4 eV, 1.4 at 5.4 eV and 2.5 at 6.6 eV. For light polarised across c, the ε₂ of the transitions between bands first reaches 1 at 0.69 eV. It stays under 1 from the plasmon up to 0.69 eV, which is a clear window of 0.01 eV, less than the transitions are smeared by.", "At 633 nm, depending on the polarisation, it reflects 2% across c and 9% along c, a contrast of 7 points.", "Between 0.5 and 5 eV, a small sphere of it in water absorbs with its most prominent peak at 0.55 eV, where its cross-section for each volume is 25 μm² per μm³ and ε is −3.3 + 1.6i for the polarisation that absorbs most. The sphere's plasmon needs ε₁ near −3.5 and a small ε₂.", "From 0.3 eV, the lowest energy that is looked at, to 0.61 eV the crystal is hyperbolic: ε₁ is negative for one polarisation and positive for another, and in both larger in size than ε₂. The loss matters least at 0.42 eV, where ε is −9.1 + 3.2i across c and 3.1 + 0.01i along c. Its upper end is set by the negative ε₁, and just beyond it ε is −1.2 + 1.4i across c.", "The remaining notes are on the crystal's structure and ground state.", "The crystal lies 15 meV per atom above another structure of this formula, one built by analogy with a form of Rb₂CrCl₄, in space group Cmce.", "The magnetic order is undecided, since the lowest states are too close to rank with confidence.", "The Cr ions lie on a symmetry axis and, by a rough count from the net moment, may have their d level partly filled, and no run started from a Jahn–Teller distortion that alternates from ion to ion. So r²SCAN+U+rVV10 could have missed a gap that needs such a distortion, or an order of the orbitals or charges.", "The crystal comes out as a metal with its U, which suits insulators: a U favours moments, and an order of charges or orbitals that would open a gap can be missed."]}, "run_times": {"this_property": ["r²SCAN+U+rVV10 single point with independent-particle optics (7 atoms, 392 k-points, 64 empty bands, spin-polarised): 6.5 min on 16 vCPUs (AMD EPYC)."]}}